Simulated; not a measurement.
{"formula": "Ti8NiSn2", "space_group": "Cm", "property": "Bader charges", "method": {"name": "r²SCAN, with Bader's analysis of the density", "program": "our DFT code", "known_error": "In our tests on over 100 crystals, our DFT code's and VASP's mean charges of an element differed by 0.01 e in the median, and by about 0.3 e at most, in perchlorates, where our DFT code's match a calculation with all the electrons."}, "notes": ["Sites are numbered by element in the order of the structure's list, and are given only where an element's atoms differ by 0.05 e or more.", "A Bader charge is not an oxidation state: in a salt it's usually smaller, and in an alloy it also counts how the atoms share the space.", "Our own script averages the atoms' charges, and gives any maximum of the density on a bond between two like atoms of a non-metal or metalloid to those atoms.", "Electrons between the atoms, as in an electride, count as an atom's unless the density has a maximum there.", "The values leave out spin–orbit coupling.", "The remaining notes are on the crystal's structure and ground state.", "r²SCAN can give a metal moments that are too large, or that the real one lacks, and can choose the wrong order."], "caution": "The crystal's structure or ground state is in some doubt; see the notes after the results.", "values": {"mean_charges_e": {"Ti": 0.59, "Ni": -1.58, "Sn": -1.57}, "charges_of_unlike_sites_e": {"Ti1": 0.61, "Ti2": 0.39, "Ti3": 0.57, "Ti4": 0.79, "Ti5": 0.56, "Ti6": 0.68, "Ti7": 0.5, "Ti8": 0.64}, "mean_basin_volumes_Å3": {"Ti": 14.4, "Ni": 19.7, "Sn": 27.7}}, "structure": {"cell": {"a": 15.105, "b": 4.66, "c": 5.401, "beta": 91.28}, "sites": [["Ti", "2a", 0, 0, 0], ["Ti", "2a", 0.0671, 0, 0.5504], ["Ti", "2a", 0.1838, 0, 0.0928], ["Ti", "2a", 0.373, 0, 0.1449], ["Ti", "2a", 0.457, 0, 0.6931], ["Ti", "2a", 0.6463, 0, 0.7693], ["Ti", "2a", 0.7594, 0, 0.3103], ["Ti", "2a", 0.8352, 0, 0.8444], ["Ni", "2a", 0.9127, 0, 0.3703], ["Sn", "2a", 0.2611, 0, 0.6163], ["Sn", "2a", 0.5678, 0, 0.2425]], "relaxed_in": "r²SCAN", "starting_structure": "a calculated one from the Alexandria database"}, "ground_state": {"method": "r²SCAN", "program": "our DFT code", "energy_above_hull_meV_per_atom": 67, "magnetic_order": "ferrimagnetic", "kind_of_order_is_decided_in_this_method": false}, "notes_on_the_results": {"notes": ["The remaining notes are on the crystal's structure and ground state.", "The crystal's relaxation began in space group C2/m with 11 atoms in the primitive cell, and didn't keep that symmetry.", "The magnetic order is undecided, since the lowest states are too close to rank with confidence."]}, "run_times": {"this_property": ["Our DFT code, r²SCAN single point with Bader charges (11 atoms, 576 k-points, spin-polarised): 2.6 min on 16 vCPUs (AMD EPYC)."]}}